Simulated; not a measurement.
{"formula": "BaAgScSe3", "space_group": "P2_1/m", "property": "self-trapping of a carrier as a small polaron", "of": {"carrier": "electron"}, "method": {"name": "r²SCAN+rVV10 supercell at one k-point, searched from several distortions in PBEsol, with the carrier's self-interaction avoided by taking its energy from an orbital of the distorted, neutral cell and its forces from a run with a twentieth of it", "program": "VASP 6.6.1, with our DFT code for the permittivities", "known_error": "In 34 cases in oxides and halides, of which only three were free holes, it agreed with measurement on whether a carrier traps itself."}, "notes": ["A starting distortion around a single atom was calculated for Sc, and for no other element.", "Only a few of the crystal's bonds and sites were distorted, so a trap elsewhere isn't ruled out.", "The remaining notes are on the crystal's structure and ground state.", "r²SCAN+rVV10 puts Cu's and Ag's filled d levels too high, so such a compound's gap is typically 0.6 to 1.1 eV too narrow, and can close."], "caution": "Some of these results are doubtful; see the notes after them.", "structure": {"cell": {"a": 8.223, "b": 4.133, "c": 9.457, "beta": 107.6}, "sites": [["Ag", "2e", 0.0871, 0.25, 0.0933], ["Ba", "2e", 0.2249, 0.25, 0.7607], ["Sc", "2e", 0.6813, 0.25, 0.6533], ["Se", "2e", 0.1038, 0.25, 0.3732], ["Se", "2e", 0.544, 0.25, 0.3568], ["Se", "2e", 0.7278, 0.25, 0.9533]], "relaxed_in": "r²SCAN+rVV10", "starting_structure": "a calculated one from the Alexandria database"}, "values": {"trapping_energy_eV": 0.0}, "ground_state": {"method": "r²SCAN+rVV10", "program": "our DFT code", "energy_above_hull_meV_per_atom": 0, "magnetic_order": "none"}, "notes_on_the_results": {"notes": ["The supercell has 48 atoms, and its images lie 10.5 Å apart. In that cell, at one mean-value k-point, away from Γ, VASP relaxed two starting distortions with PBEsol, in which none bound the electron, and then the likeliest of them with r²SCAN+rVV10. In r²SCAN+rVV10, at that k-point, the undistorted cell's lowest empty orbital is 67% on Sc, 15% on Ba and 14% on Se, counting only what lies within spheres about the atoms, which would miss much of it if it is s-like.", "No self-trapped electron was found. From the likeliest starting structure it spread too far to count as localised in both functionals, even when the forces that it exerts on the atoms were artificially increased. So the trapping energy is given as 0. A large polaron, wider than the cell, isn't ruled out.", "Another form of this crystal is 4 meV per atom lower, so this one may be unstable to a distortion that this supercell can't hold."]}, "run_times": {"this_property": ["Our DFT code, r²SCAN single point, 2 runs (12 atoms): 12 s (36 k-points) and 22 s (120 k-points) on 4 vCPUs (AMD EPYC).", "Our DFT code, r²SCAN single point with band energies (12 atoms, 80 k-points, bands at 141 k-points): 20 s on 16 vCPUs (AMD EPYC).", "Our DFT code, r²SCAN single point with band energies (12 atoms, 80 k-points, bands at 21 k-points): 25 s on 4 vCPUs (AMD EPYC).", "Our DFT code, r²SCAN DFPT Γ-point phonons, permittivity and Born charges with their ground state (12 atoms, 80 k-points, further k-points of its own for the field's response): 2.4 min on 16 vCPUs (AMD EPYC)."]}}